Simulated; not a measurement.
{"formula": "FeVAsO6", "space_group": "P4_2nm", "property": "refractive index and optical absorption", "method": {"name": "r²SCAN+U by independent particles, moved to HSE06's gap, without excitons, local fields, phonons or spin–orbit coupling", "program": "dft", "known_error": "We have no test on magnets, and in our tests on 54 other crystals with direct gaps over 1.2 eV, it missed the refractive index measured below the gap by 3% on average."}, "notes": ["In a magnet one shift for all transitions is crude, and those within an ion's own shell, which colour many such crystals, are missing.", "The onsets share the error of HSE06's gap. In our tests on 44 magnetic insulators of 3d metals, HSE06 missed the measured gap, mostly an edge of absorption, by 0.7 eV on average, and was usually too wide.", "The remaining notes are on the crystal's structure and ground state.", "In our tests on oxides, the gap in r²SCAN with a U missed measured ones by 0.5 eV on average, and was about as often too wide as too narrow.", "r²SCAN+U can choose the wrong magnetic order, or give one to a crystal that really has none."], "structure": {"cell": {"a": 4.467, "c": 8.793}, "sites": [["Fe", "2a", 0, 0, 0], ["V", "2a", 0, 0, 0.3298], ["As", "2a", 0, 0, 0.6626], ["O", "4c", 0.1858, 0.1858, 0.5016], ["O", "4c", 0.1973, 0.1973, 0.817], ["O", "4c", 0.2103, 0.2103, 0.1657]], "relaxed_in": "r²SCAN+U (U = 2.5 eV on Fe and 1 eV on V)", "starting_structure": "a guess, made by putting other elements into another crystal's structure, and relaxing or resizing it with learned potentials"}, "values": {"refractive_index_at_long_wavelengths": 2.34, "electronic_permittivity": 5.48, "refractive_index_at_589_nm": 2.47, "refractive_index_at_589_nm_by_polarisation": {"across c": 2.42, "along c": 2.56}, "birefringence_at_long_wavelengths": 0.13, "birefringence_at_589_nm": 0.142, "abbe_number": 13, "onset_of_direct_absorption_at_1_per_μm_eV": 3.08, "onset_above_band_gap_eV": 0.12, "onset_of_direct_absorption_at_10_per_μm_eV": 3.52, "direct_absorption_at_589_nm_per_μm": 0, "efficiency_of_an_ideal_solar_cell_0.5_μm_thick_by_direct_absorption_percent": 3.7}, "ground_state": {"method": "r²SCAN+U", "program": "dft", "energy_above_hull_meV_per_atom": 4, "magnetic_order": "antiferromagnetic"}, "notes_on_the_results": {"notes": ["Every transition is moved up by 1.36 eV, which makes the least direct gap 2.97 eV, as in HSE06. The band gap in HSE06 is 2.95 eV, and without phonons nothing is absorbed between the two.", "The transition across r²SCAN+U's least direct gap is forbidden or nearly so: its Kane energy 2|p|²/m is under 0.01 eV. The first transition at that point whose mean Kane energy is 1 eV or more lies 1.52 eV higher.", "Some polarisation reaches 1 per μm at 3.05 eV, and at 3.34 eV all of them do, a spread of 0.29 eV. By axis, it is first reached at 3.05 eV across c and 3.34 eV along c. In between, the strongest absorption falls back to 1.7 per μm, at 3.26 eV.", "Up to 10 eV, the mean ε₂, smoothed by 0.1 eV, has peaks of 6.2 at 4.4 eV, 5.9 at 5.0 eV and 5.6 at 7.6 eV.", "Sunlight (AM1.5G) offers 2.1 mA/cm² above the band gap of 2.95 eV, of which a film 500 nm thick on a mirror, with no reflection at its front, absorbs 1.5. With only the radiative loss of a perfect absorber with that gap, a film's efficiency would be 3.7%."]}, "run_times": {"this_property": ["HSE06 single point with band energies (36 atoms, 32 k-points, bands at 5 k-points, spin-polarised): 1.9 min on 16 vCPUs (AMD EPYC).", "r²SCAN+U single point with independent-particle optics (36 atoms, 144 k-points, 36-point k-mesh for the optics, 287 bands, k·p interpolation between the k-points, spin-polarised): 1.7 min on 16 vCPUs (AMD EPYC).", "r²SCAN+U single point with independent-particle optics (36 atoms, 144 k-points, 1 k-point for the optics, 87 empty bands, spin-polarised): 95 s on 16 vCPUs (AMD EPYC).", "Together these used 83 vCPU-minutes."]}}